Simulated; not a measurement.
{"formula": "YbCd6", "space_group": "I23", "property": "sound speeds, the Debye temperature, and rough estimates of the thermal conductivity", "method": {"name": "Christoffel's equation for sound, starting from the crystal as relaxed in revPBE", "program": "dft", "in_general": "The elastic constants, from strained cells in the ground state's own method, give the speeds and the Debye temperature. Cahill's model gives the conductivity of a glass, and Slack's formula a rough one for the crystal, with no scattering calculated and the anharmonicity guessed from Poisson's ratio. In our test on 51 measured crystals, with r²SCAN's elastic constants, Slack's was typically off by a factor of 2.6, either way. The ground state's own program gives the stresses. Our own scripts fit the elastic constants to them, and apply the published formulas.", "caveats": ["In the real crystal, the Cd₄ tetrahedron at the centre of each cluster takes several orientations at random. Here they all have the same idealised one, with corners on the threefold axes."]}, "caution": "Some of these results are doubtful; see the notes after them.", "values": {"longitudinal_sound_speed_of_a_polycrystal_in_km/s": null, "shear_sound_speed_of_a_polycrystal_in_km/s": null, "Debye_mean_of_the_sound_speeds_in_km/s": null, "highest_sound_speed_in_any_direction_in_km/s": null, "lowest_sound_speed_in_any_direction_in_km/s": null, "acoustic_impedance_of_a_polycrystal_in_MRayl": null, "Debye_temperature_from_the_elastic_constants_in_K": null, "least_lattice_thermal_conductivity_at_300_K_by_Cahill's_model_in_W/(m_K)": null, "lattice_thermal_conductivity_at_300_K_by_Slack's_formula_in_W/(m_K)": null}, "structure": {"cell": {"a": 16.026}, "sites": [["Yb", "24f", -0.0017, 0.1881, 0.3011], ["Cd", "24f", 0, 0.2386, 0.0929], ["Cd", "8c", 0.4341, 0.4341, 0.4341], ["Cd", "24f", 0.2005, 0.1172, 0.3394], ["Cd", "8c", 0.1575, 0.1575, 0.1575], ["Cd", "24f", -0.0013, 0.404, 0.3455], ["Cd", "12d", 0.4061, 0, 0], ["Cd", "8c", 0.8283, 0.8283, 0.8283], ["Cd", "24f", 0.7993, 0.8843, 0.6552], ["Cd", "12e", 0.1897, 0, 0.5]], "relaxed_in": "revPBE", "starting_structure": "one of 1971 from the Crystallography Open Database, in which we moved one misplaced Cd site"}, "notes_on_the_results": {"notes": ["Sound, from the elastic constants by the DFT code's revPBE: there are no speeds to give.", "Stiffness: a strain of about 2% moves atoms by up to 0.76 Å, too far for the stresses to be taken as linear in it, so there are no reliable elastic constants. The crystal is very soft along that motion, or unstable. Atoms of the site Cd2 move furthest, one of them roughly along [110], under the strain ε₃ = −2%, ε₆ = +3%.", "A linear fit to the stresses all the same gives, in GPa, C₁₁ = 69.2, C₁₂ = 24.9, C₄₄ = 12.4 (atoms relaxed under strains of about 2%). Hill's mean of those gives a bulk modulus of 39.7 GPa and a shear modulus of 15.7 GPa. These numbers may be far off, and don't count as results."]}, "run_times": {"this_calculation": ["revPBE relaxation in a fixed cell for the elastic constants, 2 runs (84 atoms, 4×4×4 k-mesh): 2.8 h (9 steps) and 9.3 h (11 steps) on 32 vCPUs."]}}